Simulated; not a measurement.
{"formula": "Cu(SeO2)2(AsF6)2", "space_group": "C2", "property": "band gap", "method": {"name": "HSE06, without phonons or spin–orbit coupling", "program": "dft", "known_error": "In our tests on nine magnetic oxides of copper, HSE06's gap was always wider than the measured one, by 1.4 eV on average."}, "notes": ["The least direct gap is taken within one spin.", "Excitations within a partly filled d shell can absorb light far below this gap.", "Coordinates of k are in the reciprocal axes of the conventional cell.", "The remaining notes are on the crystal's structure and ground state.", "r²SCAN binds monovalent Cu in oxides too weakly against divalent Cu and the metal, by about 0.1 eV for each Cu atom in our test against measurement. So it makes Cu₂O unstable against CuO and Cu, though the real one is stable.", "r²SCAN can choose the wrong magnetic order, or give one to a crystal that really has none."], "caution": "The crystal's structure or ground state is in some doubt; see the notes after the results.", "structure": {"cell": {"a": 14.616, "b": 8.917, "c": 11.74, "beta": 127.97}, "sites": [["Cu", "2a", 0, 0, 0], ["Cu", "2b", 0, 0.2528, 0.5], ["As", "4c", 0.0941, 0.3197, 0.8964], ["As", "4c", 0.2127, 0.5635, 0.6121], ["Se", "4c", 0.0718, 0.7973, 0.8194], ["Se", "4c", 0.2336, 0.0409, 0.683], ["O", "4c", 0.0266, 0.8424, 0.9127], ["O", "4c", 0.1049, 0.0972, 0.5394], ["O", "4c", 0.106, 0.944, 0.7745], ["O", "4c", 0.2013, 0.6737, 0.2028], ["F", "4c", 0.0227, 0.1547, 0.9005], ["F", "4c", 0.0273, 0.4239, 0.1673], ["F", "4c", 0.036, 0.2663, 0.7214], ["F", "4c", 0.1188, 0.5924, 0.4262], ["F", "4c", 0.1197, 0.412, 0.5875], ["F", "4c", 0.1304, 0.6817, 0.6334], ["F", "4c", 0.149, 0.3536, 0.0726], ["F", "4c", 0.1622, 0.472, 0.8897], ["F", "4c", 0.1974, 0.0252, 0.2029], ["F", "4c", 0.2009, 0.2088, 0.3653], ["F", "4c", 0.2105, 0.9349, 0.4093], ["F", "4c", 0.2153, 0.209, 0.9623]], "relaxed_in": "r²SCAN", "starting_structure": "a calculated one from the Open Quantum Materials Database"}, "values": {"band_gap_eV": 3.89, "gap_type": "between opposite spins", "valence_top_at": "Γ", "conduction_bottom_at": "zone-boundary point k = (1, 0, 0)", "least_direct_gap_eV": 3.99, "least_direct_gap_at": "zone-boundary point k = (1, 0, 0)", "sizes_of_the_largest_moments_within_atomic_spheres_μB": {"Cu": 0.81}}, "ground_state": {"method": "r²SCAN", "program": "dft", "energy_above_hull_meV_per_atom": 14, "band_gap_eV": 1.4, "magnetic_order": "ferromagnetic", "kind_of_order_is_decided_in_this_method": false}, "notes_on_the_results": {"notes": ["The valence top is in the majority spin, and the conduction bottom in the other.", "The remaining notes are on the crystal's structure and ground state.", "The crystal's relaxation began in space group Fdd2 with 42 atoms in the primitive cell, and didn't keep that symmetry.", "The magnetic order is undecided, since the lowest states are too close to rank with confidence."]}, "run_times": {"this_property": ["HSE06 single point with band energies (42 atoms, 18 k-points, bands at 6 k-points, spin-polarised): 2.7 min on 32 vCPUs (Intel Xeon)."]}}